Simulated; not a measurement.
{"film": "amorphous In–Ga–Zn oxide (In:Ga:Zn = 2:3:1)", "defect": "one added H", "method": "Plane-wave PAW DFT in VASP 6.6.1, with the potentials In_d, Ga_d_GW, Zn, O and H, at 450 eV, in a periodic amorphous cell of about 72 metal atoms, made self-consistent at the one k-point (¼, ¼, ¼). Each run begins with a rough one in PBEsol, which in a charged cell gives a BRMIX warning, as it starts from neutral atoms. Every run is a single point at a structure that r²SCAN relaxed in our DFT code, in a cell that a learned potential had quenched. A defect's structure is a minimum from a search about one site. It needn't be the lowest there, nor its charge the stable one. The cell has one defect for about 100 O, and a uniform background cancels any charge. Its O are matched to the perfect film's by the least movement, which also names any vacant site, and a distance from the defect is from the nearest of that site and its H. r²SCAN and LAK are meta-GGAs, and HSE06 is a screened hybrid. A quadrupole coupling, as NMR sees it, is C_Q = eQV_zz/h, where V_zz is the largest principal value in size of the electric field gradient at the nucleus, with the atoms at rest and no spin. η is that tensor's asymmetry, from 0 to 1, and near 1 the sign of C_Q means little. Q is 2.85783 for ²H, −25.58 for ¹⁷O, 772 for ¹¹⁵In, 107 for ⁷¹Ga and 122 for ⁶⁷Zn, in mb (Pyykkö, Mol. Phys. 116, 1328, 2018), the last good to 8%. The cores are frozen, so their polarisation is left out. The atoms described are any H, any hydroxyl's O, the nearest metal to any H on metal and, where electrons are trapped, the nearby metal or pair of metals whose spheres gain most s electrons in r²SCAN. Beside an H, those must also match the metals that hold the electrons in our DFT code. If that leaves no O or no metal, the most changed one is added, which is that within 4 Å whose 1s level the defect moves most, up or down. In, Ga and Zn count as bonded to O within 2.65, 2.35 and 2.5 Å, and to H within 2.45, 2.2 and 2.25, and H to O within 1.3.", "film's_making": "The film is modelled by 8 cubic, periodic and stoichiometric cells of 174 atoms, with no surface and no hydrogen of their own. A learned potential cooled each from a melt, at 10 K/ps from 1,900 to 700 K, at no pressure. r²SCAN relaxed the cells to zero pressure, though a cube keeps a shear stress of about 1 GPa, and aged them: it put a vacancy (neutral, and +2) or a proton at each O, or a hydride beside each metal atom, relaxed, undid that and relaxed again, and kept any form that was over 0.04 eV lower with no O–O or metal–metal bond. A wider search can still find lower ones. A sputtered or ALD film isn't made so, and its structure may differ.", "known_errors": "Against PySCF's r²SCAN with all electrons in 11 small molecules, the gradients at In, Ga and Zn were on average 10 to 12% too small with the usual potentials, and 2 to 4% with semicore ones, which free the next s and p shells. With either they were about 4% too small at O, and 3% too large at H. In four cells of amorphous InGaZnO₄, semicore potentials raised In's by 10%, Ga's by 9% and Zn's by 4%. No value here is corrected for that. In five defects' cells with the usual potentials, a cutoff of 600 eV or four k-points moved an element's in r²SCAN by under 1% on average. No larger cell was tried, and no second code has repeated a film.", "lab_check": "Against seven measured couplings of Zn, Ga and O in crystalline oxides and hydroxides, r²SCAN's median miss was 20%, which misses our bar of 15%, LAK's 20% and HSE06's 18%. r²SCAN's were 20 to 26% too small at three Ga, 43% at the one Zn, and up to 17% too large at three O. With semicore potentials, which we tried afterwards, its median miss was 18%. We found none at In or H, or in a film.", "series": "Quadrupole couplings: added H atoms in amorphous In–Ga–Zn oxide (In:Ga:Zn = 2:3:1)", "cell": {"name": "cell 4, site 146", "atoms_with_no_defect": "In24 Ga36 Zn12 O102", "side_Å": 13.04, "film's_density_g/cm³": 5.81}, "charge": "+1", "hydrogen_is": "a hydroxyl", "atoms_within_4_Å_of_the_defect_or_described_below,_by_their_numbers_in_this_cell,_xyz_in_Å": "H 174: 0.00 0.00 0.00; O 78: -0.44 -0.37 -0.79; O 161: 1.36 0.43 1.34; Ga 46: 0.35 0.89 -2.18; Ga 47: -1.25 -2.17 -0.24; O 124: -1.36 -1.39 1.63; O 130: 1.72 1.52 -1.10; In 17: 0.67 -1.32 2.20; O 146: 0.59 -2.74 0.47; Ga 55: -2.53 0.42 -1.27; O 172: -1.34 1.80 -1.83; O 113: -2.58 1.38 0.36; Ga 56: 2.94 0.49 0.26; In 4: -1.09 2.89 0.35; O 142: 2.91 -1.02 -0.97; O 139: -2.99 -1.35 -0.66; In 1: -2.71 0.16 2.03; O 110: 0.75 -0.58 -3.34; Ga 59: 2.22 -2.67 -0.43; O 103: -0.75 -2.91 -1.97; In 12: 1.26 1.81 3.04; O 156: -0.14 3.10 2.16; O 93: -2.12 -0.56 -3.17; Ga 33: -0.66 -1.80 -3.40", "nuclei": [{"nucleus": "²H of atom 174", "is": "a hydroxyl's H", "neighbours_(and_how_many_O_each_metal_has)": "nearest O at 0.978 and 1.96 Å; its O has Ga at 2.03 Å (5 O), Ga at 2.05 Å (6 O), Ga at 2.28 Å (6 O)", "C_Q_MHz": {"r²SCAN": 0.253, "LAK": 0.252, "HSE06": 0.255}, "η": {"r²SCAN": 0.09, "LAK": 0.09, "HSE06": 0.09}}, {"nucleus": "¹⁷O of atom 78", "is": "a hydroxyl's O", "neighbours_(and_how_many_O_each_metal_has)": "Ga at 2.03 Å (5 O), Ga at 2.05 Å (6 O), Ga at 2.28 Å (6 O); H at 0.978 Å", "from_the_defect_Å": 0.98, "in_the_perfect_film": "Ga at 1.91 Å (5 O), Ga at 1.92 Å (6 O), Ga at 1.96 Å (6 O)", "moved_from_there_Å": 0.24, "in_the_perfect_film_in_r²SCAN": {"C_Q_MHz": 4.17, "η": 0.92}, "C_Q_MHz": {"r²SCAN": -6.04, "LAK": -6.31, "HSE06": -6.05}, "η": {"r²SCAN": 0.91, "LAK": 0.81, "HSE06": 0.93}}, {"nucleus": "⁷¹Ga of atom 55", "is": "the most changed metal within 4 Å", "neighbours": "O at 1.90, 1.91, 1.92, 1.98, 2.18 and 2.28 Å; nearest metal In at 2.93 Å", "from_the_defect_Å": 2.86, "in_the_perfect_film": "O at 1.92, 1.94, 1.96, 1.96, 2.04 and 2.26 Å; nearest metal Ga at 2.90 Å", "moved_from_there_Å": 0.11, "in_the_perfect_film_in_r²SCAN": {"C_Q_MHz": -11.6, "η": 0.96}, "C_Q_MHz": {"r²SCAN": 19.4, "LAK": 19.6, "HSE06": 19.8}, "η": {"r²SCAN": 0.96, "LAK": 0.96, "HSE06": 0.98}}], "other_atoms_within_4_Å": {"columns": "the atom (and its neighbours), its distance from the defect in Å, C_Q in MHz in the perfect film in r²SCAN, the same here in r²SCAN, LAK and HSE06, and η here in r²SCAN", "rows": ["O 161 (In2Ga) 1.96 6.24 4.46 4.21 4.65 0.47", "Ga 46 (5 O) 2.38 8.8 -8.0 -8.0 -8.4 0.76", "Ga 47 (6 O) 2.51 -11.2 -6.0 -5.9 -6.3 0.57", "O 124 (In2Ga) 2.53 4.26 4.36 4.03 4.58 0.17", "O 130 (Ga3) 2.54 3.93 4.12 3.81 4.31 0.90", "In 17 (5 O) 2.65 250 254 251 269 0.88", "O 146 (In2Ga2) 2.84 2.47 -2.34 -2.25 -2.39 0.92", "O 172 (In2Ga2) 2.89 2.27 3.14 3.00 3.22 0.35", "O 113 (In2Ga, was In3Ga) 2.95 2.49 3.30 3.07 3.46 0.69", "Ga 56 (5 O) 2.99 19.7 19.0 19.1 19.6 0.07", "In 4 (5 O) 3.11 211 201 199 216 0.46", "O 142 (Ga3) 3.23 5.65 5.70 5.35 5.92 0.52", "O 139 (InGa2Zn) 3.35 -1.83 2.17 2.08 2.20 0.80", "In 1 (5 O) 3.39 -53 -48 -48 -53 0.55", "O 110 (Ga3) 3.47 3.78 3.97 3.76 4.12 0.67", "Ga 59 (4 O) 3.50 7.9 8.6 8.6 8.9 0.28", "O 103 (InGa2) 3.60 4.17 4.52 4.25 4.72 0.56", "In 12 (5 O) 3.75 -177 -194 -192 -208 0.57", "O 156 (In2Ga) 3.78 6.21 6.21 5.78 6.47 0.41", "O 93 (In2Ga2) 3.85 2.65 1.85 1.74 1.93 0.43", "Ga 33 (4 O) 3.90 15.4 17.0 17.1 17.7 0.74"]}, "run_times": ["r²SCAN ground state, with core levels and field gradients, in VASP, 2 runs (174 to 175 atoms): 546 to 665 s each on 16 vCPUs (AMD EPYC, Intel Xeon).", "LAK ground state, with core levels and field gradients, in VASP (175 atoms): 1,082 s on 16 vCPUs (AMD EPYC).", "HSE06 ground state, with core levels and field gradients, in VASP (175 atoms): 5,097 s on 16 vCPUs (AMD EPYC)."]}